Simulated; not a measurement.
{"formula": "CeAuBi2", "space_group": "P4/nmm", "property": "Bader charges", "method": {"name": "r²SCAN+rVV10, with Bader's analysis of the density", "program": "our DFT code", "known_error": "In our tests on over 100 crystals, our DFT code's and VASP's mean charges of an element differed by 0.01 e in the median, and by about 0.3 e at most, in perchlorates, where our DFT code's match a calculation with all the electrons."}, "notes": ["Sites are numbered by element in the order of the structure's list, and are given only where an element's atoms differ by 0.05 e or more.", "A Bader charge is not an oxidation state: in a salt it's usually smaller, and in an alloy it also counts how the atoms share the space.", "Our own script averages the atoms' charges, and gives any maximum of the density on a bond between two like atoms of a non-metal or metalloid to those atoms.", "Electrons between the atoms, as in an electride, count as an atom's unless the density has a maximum there.", "The values leave out spin–orbit coupling.", "The remaining notes are on the crystal's structure and ground state.", "r²SCAN leaves the 4f electron of trivalent Ce at the Fermi level, which can make an insulator a metal. A partly filled 4f shell has several states in r²SCAN, and a calculation can end in one that is up to 0.1 eV per atom above the lowest.", "r²SCAN+rVV10 can give a metal moments that are too large, or that the real one lacks, and can choose the wrong order."], "caution": "The crystal's structure or ground state is in some doubt; see the notes after the results.", "structure": {"origin_choice": 2, "cell": {"a": 4.64, "c": 9.988}, "sites": [["Ce", "2c", 0.25, 0.25, 0.2358], ["Au", "2a", 0.75, 0.25, 0], ["Bi", "2b", 0.75, 0.25, 0.5], ["Bi", "2c", 0.25, 0.25, 0.8143]], "relaxed_in": "r²SCAN+rVV10", "starting_structure": "a calculated one from the Materials Project"}, "values": {"mean_charges_e": {"Ce": 1.47, "Au": -0.73, "Bi": -0.37}, "charges_of_unlike_sites_e": {"Bi1": -0.51, "Bi2": -0.23}, "mean_basin_volumes_Å3": {"Ce": 21.9, "Au": 23.5, "Bi": 31.1}}, "ground_state": {"method": "r²SCAN+rVV10", "program": "our DFT code", "energy_above_hull_meV_per_atom": 30, "magnetic_order": "antiferromagnetic"}, "notes_on_the_results": {"notes": ["The remaining notes are on the crystal's structure and ground state.", "In its magnetic order, a distortion shifts atoms by up to 0.02 Å, which is averaged out in the structure that is given."]}, "run_times": {"this_property": ["Our DFT code, r²SCAN+rVV10 single point with Bader charges (16 atoms, 216 k-points, spin-polarised): 3.2 min on 16 vCPUs (AMD EPYC)."]}}